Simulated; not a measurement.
{"formula": "BaCaMgAu2", "space_group": "I-4m2", "property": "Mössbauer parameters", "of": {"nucleus": "197Au"}, "method": {"name": "r²SCAN", "program": "dft", "known_error": "Those of linear gold(I) were 11 to 38% too small, and those of square-planar gold(III) up to 1.9 mm/s off, most of all where the measured one is near zero."}, "notes": ["Spin–orbit coupling is left out, which can move the gradients at and beside Au. In our tests it moved some heavy elements' by next to nothing, and Bi's in Bi₂Se₃ by over half.", "The line was fitted to shifts from −1.47 to +2.45 mm/s, so one outside that range may be further off."], "values": {"sites": {"Au": {"isomer_shift_mm_per_s": null, "quadrupole_splitting_mm_per_s": 2.91, "Vzz_1e21_V_per_m2": 25.8, "asymmetry": 0.62, "Vzz_axis": "at right angles to c"}}}, "structure": {"cell": {"a": 4.63, "c": 13.096}, "sites": [["Ba", "2a", 0, 0, 0], ["Ca", "2c", 0, 0.5, 0.25], ["Mg", "2d", 0, 0.5, 0.75], ["Au", "4e", 0, 0, 0.3893]], "relaxed_in": "r²SCAN", "starting_structure": "a calculated one from the Alexandria database"}, "ground_state": {"method": "r²SCAN", "program": "dft", "energy_above_hull_meV_per_atom": 82, "magnetic_order": "none"}, "notes_on_the_results": {"notes": ["The parameters are for atoms at rest. Velocities are for the γ ray of 77.3 keV. The splitting has the sign of eQVzz, for the ground level's tabulated quadrupole moment Q of +547 mb (Stone, IAEA, INDC(NDS)-0833, 2021).", "At Au the isomer shift comes out as +6.32 mm/s.", "By Löwdin's projections in the DFT code, Au's d orbitals hold 9.73 electrons, and dxy + dx²−y² − (dxz + dyz)/2 − dz² is +0.01, with z along the axis of Vzz. These counts move charge from anions to cations, so they compare only between sites with like neighbours, and to about 0.03 electron. A positive imbalance makes Vzz more positive, but uneven p orbitals, which aren't counted, often outweigh it.", "The isomer shift is against a source in Pt, from the density at the nucleus by a straight line that is fitted to the measured shifts of 12 sites. It misses those by nearly a fifth of their range, so the shift isn't given as a value."]}, "run_times": {"this_property": ["r²SCAN single point with electric field gradients (5 atoms, 3,087 k-points): 2.3 min on 4 vCPUs (Intel Xeon).", "r²SCAN single point with electric field gradients on a coarser k-mesh as a check (5 atoms, 1,600 k-points): 21 s on 4 vCPUs (Intel Xeon).", "r²SCAN single point (5 atoms, 800 k-points): 23 s on 4 vCPUs (AMD EPYC).", "Together these used 12 vCPU-minutes."]}}